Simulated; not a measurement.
{"formula": "Ca3Ga3SbSi2O14", "space_group": "P321", "property": "refractive index and optical absorption", "method": {"name": "r²SCAN by independent particles, moved to HSE06's gap, without excitons, local fields, phonons or spin–orbit coupling", "program": "dft", "known_error": "In our tests on 54 crystals with direct gaps over 1.2 eV, it missed the refractive index measured below the gap by 3% on average, while Abbe numbers were about a quarter too high, and absorption near the edge was often only half the measured."}, "notes": ["If p, d or f levels of Sb form a band edge, spin–orbit coupling mixes them, which can brighten a weak or forbidden transition, though not one that parity forbids, and can shrink the spread between polarisations.", "The remaining notes are on the crystal's structure and ground state.", "The gap in r²SCAN is typically 20 to 30% too narrow, by our tests."], "values": {"refractive_index_at_long_wavelengths": 1.73, "electronic_permittivity": 3.01, "refractive_index_at_589_nm": 1.75, "refractive_index_at_589_nm_by_polarisation": {"across c": 1.75, "along c": 1.77}, "birefringence_at_long_wavelengths": 0.02, "birefringence_at_589_nm": 0.02, "abbe_number": 56, "onset_of_direct_absorption_at_1_per_μm_eV": 5.81, "onset_above_band_gap_eV": 0.3, "onset_of_direct_absorption_at_10_per_μm_eV": 6.33, "direct_absorption_at_589_nm_per_μm": 0, "efficiency_of_an_ideal_solar_cell_0.5_μm_thick_by_direct_absorption_percent": 0.0}, "structure": {"cell": {"a": 8.099, "c": 4.994}, "sites": [["Ca", "3e", 0.4265, 0, 0], ["Ga", "3f", 0.7467, 0, 0.5], ["Sb", "1a", 0, 0, 0], ["Si", "2d", "1/3", "2/3", 0.4512], ["O", "2d", "1/3", "2/3", 0.7712], ["O", "6g", 0.0857, 0.2256, 0.7661], ["O", "6g", 0.156, 0.68, 0.3128]], "relaxed_in": "r²SCAN", "starting_structure": "a calculated one from the Materials Cloud three-dimensional crystals database, as copied in the data set Massive Atomic Diversity"}, "ground_state": {"method": "r²SCAN", "program": "dft", "energy_above_hull_meV_per_atom": 0, "magnetic_order": "none"}, "notes_on_the_results": {"notes": ["Every transition is moved up by 1.12 eV, which makes the least direct gap 5.66 eV, as in HSE06. The band gap in HSE06 is 5.51 eV, and without phonons nothing is absorbed between the two.", "The transition across r²SCAN's least direct gap, at Γ, is weak: its Kane energy 2|p|²/m is 0.19 eV, as a mean over polarisations (0.29 across c and 0.00 along c). That is summed over the 2 transitions within about 0.03 eV of the lowest. The first transition at that point whose mean Kane energy is 1 eV or more lies 0.19 eV higher.", "Some polarisation reaches 1 per μm at 5.72 eV, and at 5.84 eV all of them do, a spread of 0.12 eV. By axis, it is first reached at 5.84 eV across c and 5.72 eV along c.", "Up to 13 eV, the mean ε₂, smoothed, has peaks of 1.1 at 6.6 eV and 4.2 at 10.5 eV.", "The onsets share the error of HSE06's gap. In our tests on crystals other than halides to which it gave 4 to 6 eV, HSE06 missed 14 measured band gaps by 0.4 eV on average, nearly always too narrow, and 28 edges of absorption by as much, either way."]}, "run_times": {"this_property": ["HSE06 single point with band energies (23 atoms, 36 k-points, bands at 2 k-points): 68 s on 16 vCPUs (AMD EPYC).", "r²SCAN single point with independent-particle optics, 2 runs (23 atoms, 72 k-points): 26 s (1 k-point for the optics, 57 empty bands) and 6.4 min (79 empty bands) on 4 vCPUs (AMD EPYC).", "Together these used 45 vCPU-minutes."]}}